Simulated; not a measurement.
{"formula": "Ag2CdSiTe4", "space_group": "I-42m", "property": "spin–orbit splittings at the band edges", "method": {"name": "r²SCAN with spin–orbit coupling", "program": "dft", "known_error": "In our tests on 11 semiconductors with no atom heavier than tellurium, r²SCAN's split-off energies were typically 5% under the measured ones (in Carrier and Wei, arXiv:cond-mat/0403409), while its gaps are usually too narrow, and its spin splittings have had only one test against measurement (Sakano et al., arXiv:1205.3005)."}, "notes": ["The bands, and so the gap, were made self-consistent with spin–orbit coupling, with no atom moved.", "The remaining notes are on the crystal's structure and ground state.", "r²SCAN+rVV10 puts Cu's and Ag's filled d levels too high, so such a compound's gap is typically 0.6 to 1.1 eV too narrow, and can close.", "With spin–orbit coupling a gap in r²SCAN+rVV10 is usually too narrow, so it needn't be nearer the real one than the gap without."], "caution": "Some of these results are doubtful; see the notes after them.", "values": {"r²SCAN_gap_without_the_coupling_eV": 0.68, "r²SCAN_gap_with_the_coupling_eV": 0.49, "valence_top_at": "Γ", "conduction_bottom_at": "Γ", "valence_split_off_energy_eV": 0.62, "valence_spin_splitting_meV": 2, "valence_spin_splitting_coefficient_α_eV_Å": 0.23, "conduction_spin_splitting_meV": 0, "conduction_spin_splitting_coefficient_α_eV_Å": 0.08}, "structure": {"cell": {"a": 6.272, "c": 12.604}, "sites": [["Ag", "4d", 0, 0.5, 0.25], ["Cd", "2a", 0, 0, 0], ["Si", "2b", 0, 0, 0.5], ["Te", "8i", 0.2276, 0.2276, 0.3785]], "relaxed_in": "r²SCAN+rVV10", "starting_structure": "a calculated one, made by putting other elements into a structure from the Materials Project or the Crystallography Open Database and relaxing it with the learned potential PET-OMat"}, "ground_state": {"method": "r²SCAN+rVV10", "program": "dft", "energy_above_hull_meV_per_atom": 13, "magnetic_order": "none"}, "notes_on_the_results": {"notes": ["r²SCAN's gap with the coupling, 0.49 eV, is well under HSE06's with spin–orbit coupling, 0.88, which can make the spin splittings many times too large.", "Without the coupling, the valence edge at Γ has three levels within 243 meV. With it, the second pair of levels there lies 113 meV lower than the first, and the third 711 meV lower. That fits one threefold level which the crystal field has split, with a split-off energy of 619 meV, though the levels' orbitals weren't examined.", "Without the coupling, the conduction edge isn't a threefold level that lies clear of the other bands, so it gets no split-off energy.", "Spins at the valence edge: the band's two branches lie 1.7 meV apart. The edge lies 0.004 Å⁻¹ from Γ, where time reversal makes them meet, and under 1 meV higher than the band there. Near Γ they part by 2αk, with a linear coefficient α of 0.23 eV Å across [0 0 1] and next to nothing along it. The two branches carry next to no spin.", "Spins at the conduction edge: the band's two branches lie within 1 meV of each other. Near Γ they part by 2αk, with a linear coefficient α of 0.08 eV Å across [0 0 1] and next to nothing along it. The spins turn the opposite way to k as k goes round the point, in Dresselhaus's pattern. Their component along any one axis makes up at most 50% of their squared length, with each direction of k weighted by its splitting squared."]}, "run_times": {"this_property": ["r²SCAN single point, 2 runs (8 atoms): 5 s (36 k-points) and 10 s (147 k-points) on 4 vCPUs (AMD EPYC).", "r²SCAN single point with band energies, 4 runs (8 atoms, 5×5×5 k-mesh): from 11 s (bands at 10 k-points) to 51 s (bands at 61 k-points) on 4 vCPUs, summing to 85 s.", "r²SCAN+SOC single point with band energies (8 atoms, 75 k-points, with a search for the band edges): 1.9 min on 16 vCPUs (Intel Xeon).", "Together these used 38 vCPU-minutes."]}}